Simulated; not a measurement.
{"formula": "Hg2SbBr", "space_group": "Pmma", "property": "orbital make-up of the electronic states", "method": {"name": "r²SCAN+rVV10, with Löwdin's projections of the states", "program": "our DFT code", "known_error": "In our tests on 61 crystals, our DFT code and VASP agreed within 0.05 eV on a centre and 1 point on a share nine times in ten, but another choice of orbitals often changes a share by 10 to 60% of itself, and typically moves a centre by 0.1 eV, or by 0.3 for an early metal's d and 0.7 for a metal's p."}, "notes": ["Our DFT code projects the states on free atoms' orbitals, made orthogonal by Löwdin's method, and our own script averages over energy, so counts and shares are approximate.", "A shell's centre is the mean energy of the middle 80% of its filled states, over all its element's atoms, and its marks are the means around their 10% and 90% points. Its count includes its share of the bonds, so a formally empty shell has one too.", "Energies are from the valence-band top, and states are counted down to −17 eV. A shell may have gaps between its marks, so its centre is a mean and needn't be a level. Weight in a distant band can pull a mark far out, and the centre too.", "The shares of the highest filled and the lowest empty state are means over any states that are degenerate with them. Those within 0.3 eV can differ, since a flatter band nearby can outweigh that state.", "These states are calculated without spin–orbit coupling, which would split Br 4p, Hg 5d and Sb 5p."], "caution": "Some of these results are doubtful; see the notes after them.", "values": {"filled_shells": {"Hg 5d": {"electrons_per_atom": 9.9, "centre_eV": -6.4, "lower_mark_eV": -7.0, "upper_mark_eV": -5.8}, "Sb 5s": {"electrons_per_atom": 1.8, "centre_eV": -8.89, "lower_mark_eV": -10.2, "upper_mark_eV": -4.1}, "Sb 5p": {"electrons_per_atom": 4.0, "centre_eV": -1.89, "lower_mark_eV": null, "upper_mark_eV": -0.5}, "Br 4p": {"electrons_per_atom": 5.7, "centre_eV": -2.03, "lower_mark_eV": -4.3, "upper_mark_eV": -0.8}}, "shares_within_0.3_eV_of_the_valence_band_top_percent": {"Sb 5p": 76, "Br 4p": 12, "Hg 5d": 6, "the rest": 5}, "shares_within_0.3_eV_of_the_conduction_band_bottom_percent": {"Sb 5s": 22, "Sb 5p": 11, "Br 4p": 10, "Hg 5d": 3, "the rest": 54}, "shares_of_the_highest_filled_state_percent": {"Sb 5p": 81, "Hg 5d": 8, "Br 4p": 6, "the rest": 5}, "shares_of_the_lowest_empty_state_percent": {"Sb 5s": 25, "Br 4p": 10, "Hg 5d": 4, "Sb 5p": 3, "the rest": 57}}, "structure": {"cell": {"a": 7.352, "b": 5.045, "c": 6.926}, "sites": [["Hg", "2a", 0, 0, 0], ["Hg", "2f", 0.25, 0.5, 0.4297], ["Sb", "2e", 0.25, 0, 0.2836], ["Br", "2f", 0.25, 0.5, 0.8247]], "relaxed_in": "r²SCAN+rVV10", "starting_structure": "a calculated one from the Alexandria database"}, "ground_state": {"method": "r²SCAN+rVV10", "program": "our DFT code", "energy_above_hull_meV_per_atom": 35, "magnetic_order": "none"}, "notes_on_the_results": {"notes": ["Part of Sb 5p lies far down, among the s bands, which pull its lower mark down to −5.9 eV, so that isn't given as a value.", "At the conduction-band bottom the band is so light that few k-points lie near it, so the shares within 0.3 eV of it may be off by 10 points.", "The rest of the states lies in shells that aren't named, such as most elements' outer s, or in no orbital, as between the atoms. At the conduction-band bottom it is so large that the named shells are a poor description. Most metals' empty p shells aren't projected on, so their neighbours' counts and shares take in part of that weight.", "The remaining notes are on the crystal's structure and ground state.", "The crystal's relaxation began in space group P2_1/c with 16 atoms in the primitive cell, and ended within 0.03 Å of the higher symmetry of space group Pmma.", "In r²SCAN+rVV10, a gap as narrow as this crystal's is often half the real one, or less."]}, "run_times": {"this_property": ["Our DFT code, r²SCAN+rVV10 single point with density of states (8 atoms, 120 k-points, 704-point k-mesh for the density of states): 24 s on 16 vCPUs (Intel Xeon)."]}}